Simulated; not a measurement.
{"formula": "RbCeCuBr6", "space_group": "P-1", "property": "orbital make-up of the electronic states", "method": {"name": "r²SCAN+rVV10, with Löwdin's projections of the states", "program": "our DFT code", "known_error": "In our tests on 61 crystals, our DFT code and VASP agreed within 0.05 eV on a centre and 1 point on a share nine times in ten, but another choice of orbitals often changes a share by 10 to 60% of itself, and typically moves a centre by 0.1 eV, or by 0.3 for an early metal's d and 0.7 for a metal's p."}, "notes": ["Our DFT code projects the states on free atoms' orbitals, made orthogonal by Löwdin's method, and our own script averages over energy, so counts and shares are approximate.", "A shell's centre is the mean energy of the middle 80% of its filled states, over all its element's atoms, and its marks are the means around their 10% and 90% points. Its count includes its share of the bonds, so a formally empty shell has one too.", "Energies are from the Fermi level, and states are counted down to −12 eV, or −17 for Rb 4p, Ce 5d and Br 4p. A shell may have gaps between its marks, so its centre is a mean and needn't be a level. Weight in a distant band can pull a mark far out, and the centre too.", "Densities of states are of both spins, and are converged to about 5%, except beside narrow peaks and in dips. Those at the Fermi level are averaged over about 0.1 eV, so beside a steep edge they take in its tail.", "The empty d shell of Rb isn't projected on, though those of Ca, Sr and Ba are. So the other atoms' figures take in part of that weight, and can read up to about a fifth higher than they would beside one of those three.", "The rest of the states lies in shells that aren't named, such as most elements' outer s, or in no orbital, as between the atoms. Most metals' empty p shells aren't projected on, so their neighbours' counts and shares take in part of that weight.", "The d shell of Ce is wide enough to take in part of the neighbours' states, so its weight in the filled states and at the Fermi level can be too high.", "These states are calculated without spin–orbit coupling, which would split Br 4p, Ce 4f and Rb 4p.", "The remaining notes are on the crystal's structure and ground state.", "r²SCAN leaves the 4f electron of trivalent Ce at the Fermi level, which can make an insulator a metal. A partly filled 4f shell has several states in r²SCAN, and a calculation can end in one that is up to 0.1 eV per atom above the lowest. r²SCAN binds monovalent Cu in halides too weakly against divalent Cu and the metal, by 0.3 to 0.5 eV for each Cu atom in our tests against measurement. So it makes the real CuCl, CuBr and CuI unstable, and halides with less Cu too stable.", "Without a U, r²SCAN+rVV10 can turn an insulating oxide or halide with moments into a metal.", "r²SCAN+rVV10 can give a metal moments that are too large, or that the real one lacks, and can choose the wrong order."], "structure": {"cell": {"a": 6.899, "b": 6.915, "c": 14.886, "alpha": 92.65, "beta": 93.85, "gamma": 114.51}, "sites": [["Rb", "1a", 0, 0, 0], ["Rb", "1b", 0, 0, 0.5], ["Ce", "2i", 0.3554, 0.6577, 0.2495], ["Cu", "2i", 0.2773, 0.6601, 0.7698], ["Br", "2i", 0.0041, 0.6041, 0.1256], ["Br", "2i", 0.0209, 0.3176, 0.3295], ["Br", "2i", 0.3226, 0.4256, 0.6471], ["Br", "2i", 0.3553, 0.0118, 0.8518], ["Br", "2i", 0.3918, 0.9796, 0.3755], ["Br", "2i", 0.4311, 0.3634, 0.1277]], "relaxed_in": "r²SCAN+rVV10", "starting_structure": "a calculated one from the Alexandria database"}, "values": {"filled_shells": {"Rb 4p": {"electrons_per_atom": 6.0, "centre_eV": -10.44, "lower_mark_eV": -10.5, "upper_mark_eV": -10.4}, "Ce 5d": {"electrons_per_atom": 1.8, "centre_eV": null, "lower_mark_eV": null, "upper_mark_eV": -2.0}, "Ce 4f": {"electrons_per_atom": 1.1, "centre_eV": -0.66, "lower_mark_eV": -2.4, "upper_mark_eV": 0.0}, "Cu 3d": {"electrons_per_atom": 9.5, "centre_eV": -2.25, "lower_mark_eV": -3.8, "upper_mark_eV": -1.0}, "Br 4p": {"electrons_per_atom": 5.4, "centre_eV": -2.63, "lower_mark_eV": -4.0, "upper_mark_eV": -1.5}}, "states_at_the_fermi_level_per_eV_per_atom": 1.06, "mean_states_per_eV_per_atom_in_ranges_from_the_fermi_level": {"−1.5 to 0 eV": 0.4, "−0.3 to 0 eV": 0.37, "0 to 0.3 eV": 0.37, "0 to 1.5 eV": 0.52}, "shares_at_the_fermi_level_percent": {"Ce 4f": 53, "Cu 3d": 25, "Br 4p": 20, "the rest": 1}, "states_at_the_fermi_level_per_eV_per_atom_of_its_element": {"Ce 5d": 0.038, "Ce 4f": 5.07, "Cu 3d": 2.39, "Br 4p": 0.32}}, "ground_state": {"method": "r²SCAN+rVV10", "program": "our DFT code", "energy_above_hull_meV_per_atom": 83, "magnetic_order": "ferrimagnetic", "kind_of_order_is_decided_in_this_method": false}, "notes_on_the_results": {"notes": ["Part of Ce 5d lies far down, among the s bands, which pull its lower mark down to −14.4 eV, and can pull its centre too, which comes out at −4.22 eV, so neither is given as a value.", "Within 1.5 eV of the Fermi level the density of states, per eV and atom and averaged over about 0.1 eV, is highest (3.01) at the upper end of that range. Unaveraged, it is under 0.002, as in a gap or a very light band, from about +0.13 to +0.93 eV.", "The remaining notes are on the crystal's structure and ground state.", "The crystal's relaxation began in space group P-31c with 18 atoms in the primitive cell, and didn't keep that symmetry.", "The ground state's Fermi level lies less than 0.1 eV above a gap of about 0.7 eV, with 2 electrons between them for every 18 atoms, and less than 0.1 eV below a gap of about 0.8 eV, with 2 holes between them for every 18 atoms."]}, "run_times": {"this_property": ["Our DFT code, r²SCAN+rVV10 single point with density of states, with its SCF unconverged (36 atoms, 54 k-points, 300-point k-mesh for the density of states, spin-polarised): 30 min on 16 vCPUs (Intel Xeon).", "Our DFT code, r²SCAN+rVV10 single point with density of states (36 atoms, 54 k-points, 300-point k-mesh for the density of states, spin-polarised): 31 min on 32 vCPUs (Intel Xeon).", "Together these used 24 vCPU-hours."]}}